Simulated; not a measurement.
{"formula": "CuCrP2S6", "space_group": "P2_1/c", "property": "Bader charges", "method": {"name": "r²SCAN+rVV10, with Bader's analysis of the density", "program": "our DFT code", "known_error": "In our tests on over 100 crystals, our DFT code's and VASP's mean charges of an element differed by 0.01 e in the median, and by about 0.3 e at most, in perchlorates, where our DFT code's match a calculation with all the electrons."}, "notes": ["Sites are numbered by element in the order of the structure's list, and are given only where an element's atoms differ by 0.05 e or more.", "A Bader charge is not an oxidation state: in a salt it's usually smaller, and in an alloy it also counts how the atoms share the space.", "Our own script averages the atoms' charges, and gives any maximum of the density on a bond between two like atoms of a non-metal or metalloid to those atoms.", "The remaining notes are on the crystal's structure and ground state.", "A measured crystal that otherwise matches it is reported with a distortion to a lower symmetry, which the calculated one lacks.", "Without a U, the gap in r²SCAN+rVV10 of a compound with moments on an open d shell can be several times too narrow.", "r²SCAN+rVV10 can choose the wrong magnetic order, or give one to a crystal that really has none."], "caution": "The crystal's structure or ground state is in some doubt; see the notes after the results.", "structure": {"cell": {"a": 5.936, "b": 10.295, "c": 13.448, "beta": 106.62}, "sites": [["Cu", "4e", 0.179, 0.2517, 0.1394], ["Cr", "4e", 0.2514, 0.585, 0.2492], ["P", "4e", 0.2057, 0.5859, 0.6678], ["P", "4e", 0.3115, 0.5787, 0.836], ["S", "4e", -0.0033, 0.0605, 0.6223], ["S", "4e", 0.0224, 0.571, 0.3744], ["S", "4e", 0.0228, 0.7476, 0.1299], ["S", "4e", 0.4667, 0.7417, 0.3802], ["S", "4e", 0.4857, 0.5806, 0.1266], ["S", "4e", 0.4903, 0.072, 0.8695]], "relaxed_in": "r²SCAN+rVV10", "starting_structure": "a calculated one from the Materials Project"}, "values": {"mean_charges_e": {"Cu": 0.56, "Cr": 1.4, "P": 1.2, "S": -0.72}, "charges_of_unlike_sites_e": {"P1": 1.27, "P2": 1.12, "S1": -0.7, "S2": -0.72, "S3": -0.76, "S4": -0.69, "S5": -0.74, "S6": -0.75}, "mean_basin_volumes_Å3": {"Cu": 14.8, "Cr": 10.2, "P": 11.1, "S": 25.0}}, "ground_state": {"method": "r²SCAN+rVV10", "program": "our DFT code", "energy_above_hull_meV_per_atom": 0, "magnetic_order": "antiferromagnetic", "kind_of_order_is_decided_in_this_method": false}, "notes_on_the_results": {"notes": ["The remaining notes are on the crystal's structure and ground state.", "The magnetic order is undecided, since the lowest states are too close to rank with confidence.", "The gap depends on the order: in r²SCAN+rVV10 and on the same k-points, another state, with a net moment of 3.0 μB per formula unit, has a gap that is 0.08 eV narrower."]}, "run_times": {"this_property": ["Our DFT code, r²SCAN+rVV10 single point with Bader charges (40 atoms, 48 k-points, spin-polarised): 3.5 min on 16 vCPUs (AMD EPYC)."]}}